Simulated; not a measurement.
{"formula": "CuNbO3F", "space_group": "P-1", "property": "core-level shift in X-ray photoemission", "of": {"line": "Nb 3d", "reference": "niobium, in space group 229"}, "method": {"name": "r²SCAN without spin–orbit coupling, with a core electron taken out of one atom in a supercell of 72 atoms, and the valence electrons relaxed (ΔSCF). Our own script subtracts the reference crystal's result", "program": "VASP 6.6.1, with our DFT code and pydefect 0.10.1 for a charged supercell's images", "known_error": "Our only tests on magnets were ten lines of Fe, Co, Ni, NiO, Co₃Sn₂S₂, CuBi₂O₄ and VN (to which r²SCAN gives moments), of which divalent Cu's lay 1.5 eV below the measured one, and the others from 0.7 below to 0.4 above, while in ionic oxides without moments most lines were about 1 eV too high."}, "notes": ["The hole leaves the supercell charged. The screening part includes a correction of +0.45 eV for its periodic images, with the electrons' permittivity of 4.0 to 5.2 that our DFT code gives in PBEsol+U.", "Counted from the valence band's top, as the known error's measurements of such crystals are too, a shift tells as much of that top as of the atom's charge. Counted from the Fermi level, as most spectra are, the line would lie higher by up to that top's real distance from the conduction band. The top is r²SCAN's, whose error differs between kinds of state, so a small shift between two crystals with unlike tops may be the functional's.", "A positive shift is a higher binding energy than the reference's. The initial-state part is from the level's depth in the ground state, and the screening part is positive where the hole is screened less well than in the reference. Satellites, vibrations and surfaces are left out.", "The level's depth is from the crystal's own cell, and the screening part from two runs of the supercell with the same settings, with the hole and without. There the hole's atom is a species of its own, and the others may have softer PAW files.", "The reference was calculated at its measured structure.", "The remaining notes are on the crystal's structure and ground state.", "r²SCAN can choose the wrong magnetic order, or give one to a crystal that really has none."], "caution": "The crystal's structure or ground state is in some doubt; see the notes after the results.", "structure": {"cell": {"a": 3.779, "b": 6.62, "c": 6.593, "alpha": 66.76, "beta": 86.75, "gamma": 81.34}, "sites": [["Cu", "2i", 0.2136, 0.3552, 0.1914], ["Nb", "2i", 0.2352, 0.1641, 0.7798], ["O", "2i", 0.1759, 0.3955, 0.8878], ["O", "2i", 0.2217, 0.3079, 0.4892], ["O", "2i", 0.2516, 0.9179, 0.1458], ["F", "2i", 0.3331, 0.85, 0.7588]], "relaxed_in": "r²SCAN", "starting_structure": "a measured one from the Crystallography Open Database"}, "values": {"binding_energy_from_the_valence_band_top_eV": 205.07, "binding_energy_shift_eV": 2.77, "initial_state_part_eV": 0.96, "screening_part_eV": 1.81, "counted_from": "the valence band's top", "reference_counted_from": "the Fermi level"}, "ground_state": {"method": "r²SCAN", "program": "our DFT code", "energy_above_hull_meV_per_atom": 27, "magnetic_order": "antiferromagnetic"}, "notes_on_the_results": {"notes": ["The spins were started in the crystal's antiferromagnetic order. The reference, niobium, is calculated with no moments allowed, so any shift includes what the moments themselves do.", "The remaining notes are on the crystal's structure and ground state.", "Without a U, the gap in r²SCAN of a compound with moments on an open d shell can be several times too narrow."]}, "run_times": {"this_property": ["Our DFT code, PBEsol+U DFPT permittivity and Born charges with their ground state (24 atoms, 64 k-points, further k-points of its own for the field's response, spin-polarised): 87 s on 16 vCPUs (AMD EPYC).", "pydefect, image-charge correction: 3 s on 4 vCPUs (AMD EPYC).", "Its runs, timed or not, include those on its reference."]}}